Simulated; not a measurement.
{"formula": "NaCuCdF6", "space_group": "P-31c", "property": "electric field gradients and quadrupole couplings", "method": {"name": "r²SCAN", "program": "dft", "known_error": "In our tests on 74 crystals, none a known magnet or with a U, 83 quadrupole couplings lay typically 10% from the measured ones, but small ones can be far off, and in four salts with nearly degenerate d orbitals Fe's Mössbauer splittings were mostly 1.6 to 3 times too large."}, "notes": ["The gradients are for atoms at rest. Vzz is the tensor's principal value of largest size. A coupling is the size of eQVzz/h, for the isotope's tabulated quadrupole moment Q (Stone, IAEA, INDC(NDS)-0833, 2021).", "The gradients are those of the magnetic state, whose order, uneven filling of the orbitals or slight distortion can give a site a gradient or an asymmetry that the structure's symmetry forbids. Where it makes a site's atoms differ, the largest is given. An NQR line leaves out the hyperfine field of that order, which would split it.", "The remaining notes are on the crystal's structure and ground state.", "r²SCAN can choose the wrong magnetic order, or give one to a crystal that really has none."], "caution": "The crystal's structure or ground state is in some doubt; see the notes after the results.", "values": {"sites": {"Na": {"Vzz_1e21_V_per_m2": 0.34, "asymmetry": 0.0, "isotope": "23Na", "quadrupole_coupling_size_MHz": 0.845, "highest_NQR_line_MHz": 0.423}, "Cu": {"Vzz_1e21_V_per_m2": -0.41, "asymmetry": 0.0, "Vzz_axis": "along c", "isotope": "63Cu", "quadrupole_coupling_size_MHz": 2.18, "highest_NQR_line_MHz": 1.09}, "Cd": {"Vzz_1e21_V_per_m2": 7.56, "asymmetry": 0.0}, "F": {"Vzz_1e21_V_per_m2": 11.2, "asymmetry": 0.71}}}, "structure": {"cell": {"a": 5.497, "c": 9.121}, "sites": [["Na", "2b", 0, 0, 0], ["Cu", "2c", "1/3", "2/3", 0.25], ["Cd", "2d", "2/3", "1/3", 0.25], ["F", "12i", 0.0465, 0.3808, 0.1346]], "relaxed_in": "r²SCAN", "starting_structure": "a calculated one from the Alexandria database"}, "ground_state": {"method": "r²SCAN", "program": "dft", "energy_above_hull_meV_per_atom": 16, "magnetic_order": "ferromagnetic", "kind_of_order_is_decided_in_this_method": false}, "notes_on_the_results": {"notes": ["By Löwdin's projections, Cu's d orbitals hold 8.77 electrons, and dxy + dx²−y² − (dxz + dyz)/2 − dz² is −0.02, with z along the axis of Vzz. These counts move charge from anions to cations, so they compare only between sites with like neighbours, and to about 0.03 electron. A positive imbalance makes Vzz more positive, but uneven p orbitals, which aren't counted, often outweigh it.", "The remaining notes are on the crystal's structure and ground state.", "The magnetic order is undecided, since the lowest states are too close to rank with confidence.", "Without a U, the gap in r²SCAN of a compound with moments on an open d shell can be several times too narrow."]}, "run_times": {"this_property": ["r²SCAN single point with electric field gradients (18 atoms, 196 k-points, spin-polarised): 18 s on 16 vCPUs (Intel Xeon).", "r²SCAN single point (18 atoms, 196 k-points, spin-polarised): 34 s on 16 vCPUs (Intel Xeon).", "Together these used 14 vCPU-minutes."]}}